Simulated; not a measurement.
{"step": "HF* + O* → OH* + F*", "face": "Pt(111)", "about": "Part of a network of reactions for the thermal atomic layer deposition of Pt on itself. The slab was cut from the crystal at rev-vdW-DF2's lattice (a = 3.954 Å), and is 6.8 Å thick, with its lowest 50% of atoms held. In rev-vdW-DF2's tests of this slab with Cl, CO and an adatom, a finer k-mesh than the energies' moved an energy of adsorption by up to 0.02 eV (1.5%), a wider cell (where the site was the same) by 0.03 eV (1.7%), and more held layers by 0.04 eV (2.7%), where the percentages are of those energies' mean size.", "method": "Plane-wave PAW DFT in our DFT code. rev-vdW-DF2 made the structures and vibrations, from starts that learned potentials proposed, and r²SCAN+rVV10, optB88-vdW and RPBE are single points on those structures. optB88-vdW is close kin to rev-vdW-DF2, so their agreement shows little, and RPBE has no dispersion, so it binds large fragments too weakly. A star marks what is adsorbed. Each fragment is alone in its cell on a clean face, where a film that grows is crowded and rough. Energies are electronic, with no zero-point energy unless they say so. The slab is Pt76, with its lowest 38 atoms held, in a cell of 1.29 nm² by 22.5 Å, with a dipole correction. Its k-mesh is 2×2 shifted for structures and 3×3 shifted for energies, which are extrapolated from a Gaussian smearing of 0.2 eV. Each energy had a search for lower electronic states. rev-vdW-DF2's also tested for a magnet, and the other methods have spin only where it found one. Wavenumbers are with the slab held still, so by the reduced mass the stretch of a bond to one of its atoms is too low, by up to about half where that atom is much the lighter. Reactants and products are each at their lowest found, and apart, from runs that aren't among those timed here. Atoms count as bonded within 1.22 times the sum of their covalent radii plus 0.1 Å, and hollows of different stacking aren't told apart.", "search": "The learned potential PET-MAD began 18 scans and 40 guesses with the bonds half made, and refined the lowest, which it also tried at 24 other places. Another learned potential climbed from 32 copies of the lowest tops. DFT tried 3 of the lowest paths, and a lower one may exist. Moves between sites and conformers are taken to be faster than the step. One calculator jumped between all these structures, which is the likely cause of any warning on its trajectory's energy.", "known_errors": ["Against 15 barriers of small molecules on Ru, Rh, Ir and NiAl, derived from measurements (three are those of functionals that match molecular beams, one of them RPBE), the mean absolute error was 0.41 eV (46% of the mean size) in rev-vdW-DF2, 0.50 (55%) in r²SCAN+rVV10, 0.35 (39%) in optB88-vdW and 0.16 (18%) in RPBE. On average rev-vdW-DF2 put the 7 from the gas 0.56 eV (77%) too low, the 5 splittings on the surface 0.29 eV (31%) too low and the 3 recombinations 0.28 eV (22%) too high. In rev-vdW-DF2, 29 differences between them of over 0.2 eV (0.87 on average) were 58% off, and 86% had the right sign. So rev-vdW-DF2 missed our pass mark (0.2 eV and 25%, with differences under 50% off and 85% right in sign). RPBE met it. Trends between faces are barely tested. No measured case had a halogen, a precursor or a large ligand, or was on Mo or a silicide.", "A random 162 steps were searched again on PET-MAD alone, about three times as hard and from another seed. In rev-vdW-DF2 its top was over 0.1 eV lower (about 14% of a typical barrier) in 24, and that much higher in 11. Only 10 of the lower ones were converged saddles that lead to the products, and those were at most 0.5 eV lower.", "As a test of the program alone, VASP made r²SCAN+rVV10 single points on the same structures for 1099 steps of smaller fragments without spin. Its barriers differed from our DFT code's by a mean 0.004 eV (0.6% of their mean size), and by at most 0.03."], "outcome": "The top is a saddle that was converged on DFT's forces, with a negative curvature along its mode. DFT relaxations from its two sides gave the structures before and after it. Those could stop at 0.05 eV/Å, so either may be a shelf and no true minimum.", "top_above_the_reactants_eV": {"rev-vdW-DF2": 0.3, "r²SCAN+rVV10": 0.28, "optB88-vdW": 0.3, "RPBE": 0.48, "range": "0.20 eV, 59% of their mean size (0.02 eV without RPBE)"}, "reaction_energy_eV": {"rev-vdW-DF2": 0.52, "r²SCAN+rVV10": 0.45, "optB88-vdW": 0.49, "RPBE": 0.63, "range": "0.18 eV, 34% of their mean size (0.07 eV without RPBE)", "signs": "agree"}, "rates": {"about": "By transition-state theory, at kT/h over the highest in free energy of the top and the two sides, with no tunnelling, diffusion or count of equivalent paths. Where two fragments meet, a constant is per site, and is to be multiplied by both coverages. The adsorbate's atoms vibrate harmonically on a rigid slab, with imaginary modes and those under 50 cm⁻¹ raised to that, which understates the entropy of what is loosely bound.", "°C": [200, 300, 400], "forward": {"rev-vdW-DF2_zero_point_change_to_the_top_eV": -0.01, "rev-vdW-DF2_prefactor_over_the_top_at_300_°C_per_s": "4.1e+10", "log10_rate_constant_per_s": {"rev-vdW-DF2": [5.2, 6.3, 7.1], "r²SCAN+rVV10": [6.0, 6.9, 7.6], "optB88-vdW": [5.5, 6.5, 7.2], "RPBE": [4.0, 5.3, 6.2], "range": [2.0, 1.6, 1.4], "range_without_RPBE": [0.8, 0.6, 0.5]}}, "backward": "In every method its free energy only falls, so it's at the theory's ceiling of kT/h, about 1e13 per s."}, "in_rev-vdW-DF2": {"apart": {"HF*": "no bond to the slab", "O*": "O to 3 Pt", "F*": "F to 1 Pt", "OH*": "O to 2 Pt"}, "along_the_path": {"before": {"eV_against_the_top_on_the_structures_mesh": -0.37, "parting_F1–H2_Å": 0.95, "forming_H2–O3_Å": 1.82, "bonded": "O to 3 Pt"}, "top": {"eV_against_the_top_on_the_structures_mesh": 0.0, "parting_F1–H2_Å": 1.08, "forming_H2–O3_Å": 1.33, "bonded": "F to 1 Pt; O to 2 Pt"}, "after": {"eV_against_the_top_on_the_structures_mesh": -0.18, "parting_F1–H2_Å": 1.56, "forming_H2–O3_Å": 1.02, "bonded": "F to 1 Pt; O to 2 Pt"}}, "at_the_top": {"bonds_to_the_slab_Å": {"F1–Pt(s)": [2.31], "O3–Pt(s)": [2.04, 2.04]}, "own_bonds_Å": {"F1–H2": 1.08}, "bader_charge_e": -0.82, "bader_charges_e": {"F1": -0.68, "H2": 0.67, "O3": -0.81}, "work_function_eV": {"clean": 5.95, "with_it": 6.15}, "d_band_centre_of_the_bonded_atoms_when_clean_eV": -2.18, "largest_move_of_a_slab_atom_Å": 0.11, "wavenumbers_cm-1": "258i 103 139 341 357 441 1105 1118 1473", "structure_Å": "F1 0.00 0.00 2.25; H2 -0.42 -0.97 2.04; O3 -0.89 -2.07 1.46; Pt(s) 0.19 0.45 -0.01; Pt(s) 0.55 -2.41 0.04; Pt(s) -2.12 -1.26 0.05"}}, "notes": ["In rev-vdW-DF2, r²SCAN+rVV10, optB88-vdW, RPBE the top lies below the reactants or the products, so the barrier is only the rise to the higher of those."], "notes_on_the_results": {"doubts": ["The minimum just after the top lies 0.40 eV below the products apart, so the way back from there is that much higher."]}, "run_times": ["a search for a fragment's poses with the learned potential PET-MAD (78 atoms): 161 s on 16 vCPUs (Intel Xeon).", "a search for a step's saddles with the learned potential PET-MAD (79 atoms): 928 s on 16 vCPUs (Intel Xeon).", "rev-vdW-DF2 search for a saddle and its ends in our DFT code, with the learned potential PET-MAD choosing the steps, 2 runs (79 atoms): 491 to 694 s each on 16 vCPUs (AMD EPYC).", "rev-vdW-DF2 relaxation of a slab in our DFT code (76 atoms): 85 s on 16 vCPUs (Intel Xeon).", "rev-vdW-DF2 single point on a slab in our DFT code, with a search for lower electronic states, 3 runs (76 to 79 atoms): 46 to 482 s each on 16 vCPUs (AMD EPYC, Intel Xeon).", "r²SCAN+rVV10 single point on a slab in our DFT code, with a search for lower electronic states, 2 runs (76 to 79 atoms): 208 to 522 s each on 16 vCPUs (AMD EPYC, Intel Xeon).", "optB88-vdW single point on a slab in our DFT code, with a search for lower electronic states, 2 runs (76 to 79 atoms): 71 to 74 s each on 16 vCPUs (AMD EPYC).", "RPBE single point on a slab in our DFT code, with a search for lower electronic states, 2 runs (76 to 79 atoms): 78 to 161 s each on 16 vCPUs (AMD EPYC, Intel Xeon).", "searches for saddles and their ends with a learned potential, and not DFT (79 atoms): 17 s on one shared H100.", "rev-vdW-DF2 force constants of an adsorbate by finite differences in our DFT code (79 atoms): 489 s on 16 vCPUs (AMD EPYC)."]}